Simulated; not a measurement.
{"formula": "YHf2Cu4Si4", "space_group": "Immm", "property": "optical response and colour of a metal", "method": {"name": "r²SCAN", "program": "dft", "known_error": "In our tests on 21 metals, its reflectance near 633 nm missed the measured one by 4 percentage points in the median, but by 19 to 28 in copper, TiN and AuAl₂, and in an earlier test by 38 in VN."}, "notes": ["The spectrum is that of independent particles, without local fields or spin–orbit coupling. The free electrons' damping isn't calculated, but taken as 0.1 eV. The transitions between bands are smeared by 0.1 eV, and their lifetimes, which would smooth peaks and dips, are left out.", "A reflectance is a flat surface's at normal incidence, and the colour is that of its mirror reflection in daylight. They and ε are means over polarisations. The film is free-standing and has that mean ε, and the sunlight is AM1.5G. The sphere is far smaller than the wavelength, and a value for a range is a mean over photon energy.", "r²SCAN puts the filled d bands of Cu too high, so any transitions from them begin too low, in a true metal by some tenths of an eV.", "The lowest plasmon is taken as the first energy at which ε₁ rises through zero with an ε₂ under 2, or under 5 if that zero is sharp. The strongest peak of energy loss can lie far higher. Over 8 eV ε₁ often grazes zero, so the plasmon can be many eV wide, and another zero could have counted. Its energy hasn't been tested against measurement."], "structure": {"cell": {"a": 3.923, "b": 6.514, "c": 13.085}, "sites": [["Y", "2a", 0, 0, 0], ["Hf", "4j", 0.5, 0, 0.376], ["Cu", "8l", 0, 0.3071, 0.328], ["Si", "4h", 0, 0.1822, 0.5], ["Si", "4i", 0, 0, 0.2206]], "relaxed_in": "r²SCAN", "starting_structure": "a calculated one from the Open Quantum Materials Database"}, "values": {"unscreened_plasma_energy_of_free_electrons_eV": 3.28, "least_unscreened_plasma_energy_over_polarisations_eV": 2.71, "polarisation_of_plasmon_and_onset": "along b", "lowest_plasmon_eV": 17.11, "interband_onset_eV": null, "reflectance_percent": {"450 nm": 50, "550 nm": 50, "633 nm": 53, "650 nm": 53}, "permittivity_at_633_nm": {"ε1": 8.0, "ε2": 25}, "interband_ε2": {"0.5 eV": 37, "0.75 eV": 25, "1 eV": 19, "1.25 eV": 19, "1.5 eV": 19, "2 eV": 24, "3 eV": 18, "5 eV": 11}, "colour_CIELAB": {"L*": 76, "a*": 2, "b*": 0, "C*": 2}, "sunlight_absorbed_by_an_opaque_piece_percent": 49, "daylight_through_a_10_nm_film_percent": 21, "width_of_hyperbolic_range_eV": 0.0, "absorption_of_a_small_sphere_in_water_um2_per_um3": {"400 to 700 nm": 11, "700 to 1350 nm": 4.7}, "mean_interband_ε2_from_800_to_2500_nm": 22}, "ground_state": {"method": "r²SCAN", "program": "dft", "energy_above_hull_meV_per_atom": 52, "magnetic_order": "none"}, "notes_on_the_results": {"notes": ["The free electrons' plasma energy is 3.28 eV (3.3 along a, 3.7 along b and 2.7 along c). The plasmon is given for light polarised along b, where the crystal conducts best. That polarisation's ε₁ first rises through zero at 0.90 eV, but with an ε₂ of 22 that is too damped to count as a plasmon. The lowest zero that is sharp, or has little loss, is the plasmon at 17.11 eV.", "Up to 8 eV, the mean ε₂ of the transitions between bands has a local peak of 25 at 1.9 eV. For light polarised along b, the ε₂ of the transitions between bands is already over 1 at 0.3 eV, the lowest energy that is looked at, so no onset is given. A clear window, in which it stays under 1 just above the plasmon, is looked for only where the plasmon lies under 5 eV.", "At 633 nm, depending on the polarisation, it reflects 52% along a, 52% along b and 56% along c, a contrast of 4 points.", "The absorption of a small sphere of it in water has no strong, clear peak between 0.5 and 5 eV, but rises to 46 μm² per μm³ by 5 eV. The sphere's plasmon needs ε₁ near −3.5 and a small ε₂.", "From 4.27 eV to 5.89 eV, ε₁ is negative for one polarisation and positive for another, and that is the widest of several such stretches. But to count as hyperbolic it has to be larger in size than ε₂ in both, and no such range is 0.05 eV wide. Within that stretch it comes nearest at 5.44 eV, where ε is −2.7 + 9.1i along a, 1.8 + 8.9i along b and −3.4 + 9.6i along c."]}, "run_times": {"this_property": ["r²SCAN single point with independent-particle optics (11 atoms, 432 k-points, 145 bands, k·p interpolation between the k-points): 4.1 min on 4 vCPUs (Intel Xeon)."]}}